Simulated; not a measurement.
{"formula": "InGaAs2", "space_group": "R3m", "property": "surface energy and band edges", "of": {"face": "(0 1 -1 2)", "terminations": ["half a plane of InGa, with 2 As at 0.84 Å beneath it as cut", "half a plane of InGa, with 2 As at 2.54 Å beneath it as cut"]}, "method": {"name": "r²SCAN+rVV10 on a slab", "program": "dft"}, "notes": ["The cut leaves half of one plane on each side, and a face that ends in a whole plane can have very different values.", "The cut breaks 6.7 Ga–As (2.44 to 2.51 Å) and 6.7 In–As (2.58 to 2.63 Å) bonds per nm², for the two new faces together.", "The slab's two sides differ, so its energy and stress are their means, and any pair of numbers is in the order of the terminations.", "The slab is bare and stoichiometric. A learned potential (PET-OMat) chose its cut."], "caution": "Some of these results are doubtful; see the notes after them.", "structure": {"cell": {"a": 4.147, "c": 20.384}, "sites": [["In", "3a", 0, 0, 0], ["Ga", "3a", 0, 0, 0.4995], ["As", "3a", 0, 0, 0.1291], ["As", "3a", 0, 0, 0.619]], "relaxed_in": "r²SCAN+rVV10", "starting_structure": "a calculated one from the Alexandria database", "slab": {"atoms": 56, "thickness_A": 23.7, "surface_cell": {"a": 4.15, "b": 14.41, "gamma": 90.0}}}, "values": {"mean_surface_energy_J_per_m2": null, "ionisation_energy_eV": null, "electron_affinity_eV": null}, "ground_state": {"method": "r²SCAN+rVV10", "program": "dft", "energy_above_hull_meV_per_atom": 34, "magnetic_order": "none"}, "notes_on_the_results": {"notes": ["As cut, the slab seems to have an electric field inside, from a polar cut or from charge that passes between its sides, and it wasn't relaxed. Another termination of this face needn't have one. Such a field tilts a slab's levels, and makes its energy depend on its thickness. So its figures are unreliable, and none is given as a value.", "The remaining notes are on the crystal's structure and ground state.", "Another structure of this formula, one from Alexandria in space group I-42d, lies 25 meV per atom below the crystal.", "In r²SCAN+rVV10, a gap as narrow as this crystal's is often half the real one, or less."], "on_the_method": {"known_error": "None applies, since it gives no value."}}, "run_times": {"this_property": ["The learned potential PET-OMat, first guess at the structure, which DFT may not use (4 atoms): 10 s on 4 vCPUs (AMD EPYC).", "The learned potential PET-OMat, screening and relaxations of candidate slabs, 4 runs (at most 128 atoms): from 29 s (1 face) to 3.4 min (12 faces) on 16 vCPUs, summing to 5.5 min.", "r²SCAN+rVV10 relaxation in a fixed cell, 4 runs (cell with vacuum): from 31 s (28 atoms, 12 k-points, 4 steps) to 75 s (40 atoms, 16 k-points, 5 steps) on 16 vCPUs (AMD EPYC), summing to 3.8 min.", "r²SCAN+rVV10 single point, 18 runs: from 20 s (28 atoms, 8 k-points, cell with vacuum) to 4.6 min (56 atoms, 56 k-points, cell with vacuum) on 16 vCPUs (AMD EPYC), summing to 26 min.", "r²SCAN+rVV10 single point, 7 runs: from 19 s (4 atoms, 272 k-points) to 1.9 min (4 atoms, 2,128 k-points) on 4 vCPUs (AMD EPYC), summing to 4.4 min.", "r²SCAN+rVV10 single point with band energies, 2 runs (40 atoms, cell with vacuum): 76 s (21 k-points, bands at 21 k-points) and 84 s (16 k-points, bands at 20 k-points) on 16 vCPUs (AMD EPYC).", "r²SCAN+rVV10 single point with band energies (4 atoms, 196 k-points, bands at 1 k-point): 8 s on 4 vCPUs (AMD EPYC).", "HSE06 single point with band energies, 2 runs (4 atoms, 196 k-points): 16 s (bands at 3 k-points) and 24 s (bands at 2 k-points) on 16 vCPUs (AMD EPYC).", "HSE06 single point, 2 runs (28 atoms, cell with vacuum): 9.3 min (9 k-points) and 13 min (8 k-points) on 16 vCPUs (AMD EPYC).", "Together these used 17 vCPU-hours.", "These runs were for 6 cuts of its faces together."]}}